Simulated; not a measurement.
{"formula": "C26H38CuN4O8", "space_group": "P1", "property": "relaxed structure and formation energy", "method": {"name": "r²SCAN+rVV10", "program": "dft", "known_error": "On molecular and organic crystals with hydrogen in our tests, none with a Hubbard U, it put 14 formation energies 0.1 eV per atom below their measured enthalpies, and made volumes 5% too small, on average. Its competing phases and elements may have used one too. Put on one zero, their energies agreed within 0.13 meV per atom in nine of ten, but about one magnetic run in fifty ended in another state."}, "notes": ["The hull is built from a list of measured and predicted phases of these elements, in the same method. Most of those were relaxed by a learned potential and then loosely by DFT, which in a few left the potential's cell as it was.", "In our tests the cohesive energies of 22 transition metals missed by 0.4 eV per atom on average, and a compound carries its elements' errors in proportion.", "The formation energy leaves out zero-point energy, which matters with so much hydrogen.", "An organic compound can lie far above the hull and still keep, since its bonds change only over high barriers.", "The groups are judged by their atoms' distances, and leave out bonds to metals.", "A label such as N1 counts that element's sites, in the structure's order.", "The formation energy is relative to N₂ molecules, H₂ molecules, fcc Cu, graphite and O₂ molecules.", "Our list of phases has no other structure of this formula, so none was compared.", "r²SCAN binds monovalent Cu in oxides too weakly against divalent Cu and the metal, by about 0.1 eV for each Cu atom in our test against measurement. So it makes Cu₂O unstable against CuO and Cu, though the real one is stable.", "Without a U, the gap in r²SCAN+rVV10 of a compound with moments on an open d shell can be several times too narrow.", "r²SCAN+rVV10 can choose the wrong magnetic order, or give one to a crystal that really has none."], "caution": "Some of these results are doubtful; see the notes after them.", "structure": {"cell": {"a": 6.471, "b": 10.142, "c": 10.527, "alpha": 90.88, "beta": 81.61, "gamma": 87.14}, "sites": [["N", "1a", 0.0035, 0.0043, 0.0068], ["N", "1a", 0.0312, 0.1847, 0.8994], ["N", "1a", 0.5195, 0.575, 0.3411], ["N", "1a", 0.5576, 0.6292, 0.5354], ["H", "1a", 0.0734, 0.1725, 0.5178], ["H", "1a", 0.0604, 0.8319, 0.0956], ["H", "1a", 0.0988, 0.0813, 0.6558], ["H", "1a", 0.1319, 0.356, 0.8159], ["H", "1a", 0.0896, 0.9941, 0.2832], ["H", "1a", 0.0701, 0.8677, 0.7324], ["H", "1a", 0.0802, 0.6944, 0.724], ["H", "1a", 0.0913, 0.4872, 0.1029], ["H", "1a", 0.0578, 0.3247, 0.1569], ["H", "1a", 0.1514, 0.7875, 0.5827], ["H", "1a", 0.2573, 0.2178, 0.6173], ["H", "1a", 0.1424, 0.466, 0.3346], ["H", "1a", 0.2588, 0.5767, 0.4917], ["H", "1a", 0.331, 0.9515, 0.9992], ["H", "1a", 0.2935, 0.3653, 0.0602], ["H", "1a", 0.3652, 0.1856, 0.8638], ["H", "1a", 0.2797, 0.2254, 0.3102], ["H", "1a", 0.3833, 0.7901, 0.8162], ["H", "1a", 0.4224, 0.9895, 0.6849], ["H", "1a", 0.433, 0.3236, 0.3954], ["H", "1a", 0.5046, 0.8922, 0.5449], ["H", "1a", 0.4878, 0.9057, 0.1813], ["H", "1a", 0.5189, 0.2807, 0.2314], ["H", "1a", 0.5457, 0.5058, 0.1551], ["H", "1a", 0.5065, 0.0069, 0.3164], ["H", "1a", 0.5648, 0.0705, 0.1621], ["H", "1a", 0.5955, 0.2865, 0.7462], ["H", "1a", 0.6632, 0.6548, 0.7078], ["H", "1a", 0.661, 0.8947, 0.6707], ["H", "1a", 0.6841, 0.2012, 0.6002], ["H", "1a", 0.7105, 0.1225, 0.745], ["H", "1a", 0.7285, 0.1169, 0.9713], ["H", "1a", 0.808, 0.8411, 0.2691], ["H", "1a", 0.8342, 0.5985, 0.2503], ["H", "1a", 0.8853, 0.6661, 0.5003], ["H", "1a", 0.9348, 0.369, 0.6487], ["H", "1a", 0.8557, 0.0456, 0.3842], ["H", "1a", 0.9274, 0.1276, 0.2391], ["Cu", "1a", 0.5684, 0.61, 0.9574], ["C", "1a", 0.1018, 0.1808, 0.6173], ["C", "1a", 0.1592, 0.7814, 0.6858], ["C", "1a", 0.2142, 0.0219, 0.9739], ["C", "1a", 0.231, 0.135, 0.9066], ["C", "1a", 0.1714, 0.4006, 0.1377], ["C", "1a", 0.2679, 0.4306, 0.2583], ["C", "1a", 0.3024, 0.667, 0.1903], ["C", "1a", 0.3851, 0.781, 0.7123], ["C", "1a", 0.4001, 0.5308, 0.7363], ["C", "1a", 0.382, 0.3082, 0.3021], ["C", "1a", 0.4201, 0.5931, 0.4604], ["C", "1a", 0.4196, 0.5416, 0.23], ["C", "1a", 0.5007, 0.8958, 0.6493], ["C", "1a", 0.5117, 0.6499, 0.6743], ["C", "1a", 0.5789, 0.9816, 0.2182], ["C", "1a", 0.7182, 0.2178, 0.6977], ["C", "1a", 0.7269, 0.6012, 0.3387], ["C", "1a", 0.7506, 0.6353, 0.4609], ["C", "1a", 0.7866, 0.8106, 0.0081], ["C", "1a", 0.8177, 0.396, 0.9058], ["C", "1a", 0.8061, 0.9334, 0.2171], ["C", "1a", 0.8954, 0.1034, 0.9604], ["C", "1a", 0.9338, 0.2725, 0.6939], ["C", "1a", 0.9223, 0.8931, 0.0821], ["C", "1a", 0.9279, 0.0311, 0.2842], ["C", "1a", 0.9868, 0.304, 0.8293], ["O", "1a", 0.1776, 0.7267, 0.2742], ["O", "1a", 0.3321, 0.4485, 0.6678], ["O", "1a", 0.3373, 0.6984, 0.0721], ["O", "1a", 0.3789, 0.5286, 0.8585], ["O", "1a", 0.7062, 0.8561, 0.9172], ["O", "1a", 0.7098, 0.3599, 0.0049], ["O", "1a", 0.7623, 0.6953, 0.0533], ["O", "1a", 0.801, 0.5087, 0.8547]], "relaxed_in": "r²SCAN+rVV10", "before_relaxation": {"source": "a measured one from the Crystallography Open Database", "space_group": "P1", "cell": {"a": 6.746, "b": 10.083, "c": 10.652, "alpha": 87.23, "beta": 83.19, "gamma": 86.5}, "sites": [["N", "1a", 0, 0, 0], ["N", "1a", 0.0171, 0.188, 0.8957], ["N", "1a", 0.5303, 0.5706, 0.3526], ["N", "1a", 0.5556, 0.6305, 0.5392], ["H", "1a", 0.0343, 0.2352, 0.5242], ["H", "1a", 0.0451, 0.824, 0.0899], ["H", "1a", 0.056, 0.1248, 0.6356], ["H", "1a", 0.0891, 0.3657, 0.8153], ["H", "1a", 0.0905, 0.9772, 0.2618], ["H", "1a", 0.0953, 0.8755, 0.6934], ["H", "1a", 0.1074, 0.7164, 0.7025], ["H", "1a", 0.1266, 0.4478, 0.1295], ["H", "1a", 0.1315, 0.2966, 0.1826], ["H", "1a", 0.1703, 0.7934, 0.5702], ["H", "1a", 0.1905, 0.2512, 0.6237], ["H", "1a", 0.1919, 0.4423, 0.3421], ["H", "1a", 0.2883, 0.5909, 0.488], ["H", "1a", 0.3092, 0.9635, 0.9893], ["H", "1a", 0.3193, 0.3507, 0.0929], ["H", "1a", 0.3259, 0.18, 0.8686], ["H", "1a", 0.3378, 0.2197, 0.348], ["H", "1a", 0.3727, 0.8126, 0.7853], ["H", "1a", 0.4281, 0.9927, 0.6475], ["H", "1a", 0.4797, 0.3182, 0.4036], ["H", "1a", 0.5038, 0.8978, 0.5333], ["H", "1a", 0.5269, 0.9022, 0.1902], ["H", "1a", 0.5343, 0.2675, 0.263], ["H", "1a", 0.543, 0.5053, 0.172], ["H", "1a", 0.5592, 0.0017, 0.2976], ["H", "1a", 0.5988, 0.0484, 0.1515], ["H", "1a", 0.6044, 0.2736, 0.7706], ["H", "1a", 0.6309, 0.6676, 0.7137], ["H", "1a", 0.6323, 0.9035, 0.6498], ["H", "1a", 0.6471, 0.2424, 0.6237], ["H", "1a", 0.7188, 0.1365, 0.728], ["H", "1a", 0.752, 0.1153, 0.9671], ["H", "1a", 0.8212, 0.8357, 0.261], ["H", "1a", 0.8326, 0.5784, 0.2888], ["H", "1a", 0.8635, 0.6493, 0.5117], ["H", "1a", 0.879, 0.3867, 0.6569], ["H", "1a", 0.9032, 0.0119, 0.3639], ["H", "1a", 0.9391, 0.1013, 0.2359], ["Cu", "1a", 0.5641, 0.6138, 0.9643], ["C", "1a", 0.0591, 0.22, 0.6127], ["C", "1a", 0.1703, 0.7951, 0.6621], ["C", "1a", 0.1993, 0.0206, 0.9689], ["C", "1a", 0.2076, 0.1387, 0.9033], ["C", "1a", 0.2122, 0.3738, 0.1598], ["C", "1a", 0.3022, 0.4148, 0.2756], ["C", "1a", 0.3121, 0.6525, 0.1959], ["C", "1a", 0.3822, 0.7953, 0.6931], ["C", "1a", 0.3912, 0.5478, 0.7449], ["C", "1a", 0.4252, 0.294, 0.3273], ["C", "1a", 0.4282, 0.5965, 0.4657], ["C", "1a", 0.436, 0.5312, 0.2411], ["C", "1a", 0.4967, 0.9072, 0.6249], ["C", "1a", 0.5032, 0.6616, 0.6758], ["C", "1a", 0.6082, 0.9729, 0.2124], ["C", "1a", 0.6995, 0.2314, 0.7057], ["C", "1a", 0.7278, 0.5895, 0.3559], ["C", "1a", 0.7452, 0.6286, 0.4783], ["C", "1a", 0.7849, 0.8056, 0.0088], ["C", "1a", 0.8078, 0.4023, 0.9104], ["C", "1a", 0.824, 0.921, 0.2091], ["C", "1a", 0.8937, 0.1038, 0.9563], ["C", "1a", 0.898, 0.2961, 0.6977], ["C", "1a", 0.9261, 0.8848, 0.0766], ["C", "1a", 0.9502, 0.0108, 0.2734], ["C", "1a", 0.9646, 0.3154, 0.8298], ["O", "1a", 0.1844, 0.7037, 0.2736], ["O", "1a", 0.3179, 0.4653, 0.684], ["O", "1a", 0.344, 0.6915, 0.0778], ["O", "1a", 0.373, 0.5477, 0.8658], ["O", "1a", 0.7088, 0.8544, 0.9149], ["O", "1a", 0.7221, 0.3596, 0.0112], ["O", "1a", 0.7562, 0.6914, 0.0582], ["O", "1a", 0.7828, 0.5182, 0.8616]]}}, "values": {"formation_energy_eV_per_atom": -0.301, "energy_above_hull_meV_per_atom": 153, "cohesive_energy_eV_per_atom": 4.66, "band_gap_eV": 1.86, "gap_is_direct": false, "least_direct_gap_eV": 2.45, "density_g_per_cm3": 1.46, "volume_Å3_per_atom": 8.86, "magnetic_order": "ferromagnetic", "kind_of_order_is_decided_in_this_method": false, "net_moment_μB_per_formula_unit": 1.0, "covalent_groups_of_non_metals_per_formula_unit": {"C13H19N2O4": 2}, "dimensions_of_bonding": 2, "is_polar": true, "nearest_neighbours_Å": {"H–C": 1.07, "C–O": 1.23, "N–C": 1.33, "Cu–O": 1.93}, "neighbours": {"N1, N2, N3 and N4": "3 C at 1.33 to 1.46 Å", "H1, H2, H3, H4, H5, H6, H7, H8, H9, H10, H11, H12, H13, H14, H15, H16, H17, H18, H19, H20, H21, H22, H23, H24, H25, H26, H27, H28, H29, H30, H31, H32, H33, H34, H35, H36, H37 and H38": "1 C at 1.07 to 1.10 Å", "Cu": "6 O (4 at 1.93 to 1.96 and 2 at 2.71 to 2.73 Å) [CuO₄ square]", "C1, C2, C5, C10, C13, C15, C16 and C25": "3 H at 1.09 to 1.10 Å and 1 C at 1.52 to 1.53 Å", "C3, C4, C17 and C18": "1 H at 1.08 Å, 1 C at 1.36 Å and 1 N at 1.38 Å (C–C–N 107°)", "C6, C8, C21 and C23": "1 H at 1.09 to 1.10 Å and 3 C at 1.52 to 1.55 Å", "C7, C9, C19 and C20": "2 O at 1.23 to 1.28 Å (125 to 126° apart) and 1 C at 1.53 to 1.54 Å", "C11 and C22": "1 H at 1.07 Å and 2 N at 1.33 to 1.34 Å (N–C–N 108°)", "C12, C14, C24 and C26": "1 H at 1.09 Å, 1 N at 1.46 Å and 2 C at 1.53 to 1.55 Å", "O1, O2 and O6": "1 C at 1.23 to 1.24 Å", "O3, O4, O7 and O8": "1 C at 1.27 to 1.28 Å and 1 Cu at 1.93 to 1.96 Å (C–O–Cu 107 to 123°)", "O5": "1 C at 1.24 Å and 1 Cu at 2.71 Å (C–O–Cu 73°)"}, "shortest_distances_of_other_pairs_Å": {"Cu–C": 2.63}, "lowest_mixture_of_other_formulas": [{"formula": "NH3·H2O", "space_group": "Pbca", "share_of_atoms": 0.364, "formation_energy_eV_per_atom": -0.675}, {"formula": "C", "share_of_atoms": 0.305}, {"formula": "CH4", "space_group": "I-43m", "share_of_atoms": 0.162, "formation_energy_eV_per_atom": -0.258, "structure_is_from": "the Materials Project"}, {"formula": "H2O", "space_group": "R-3", "share_of_atoms": 0.156, "formation_energy_eV_per_atom": -1.067, "structure_is_from": "the Materials Project"}, {"formula": "Cu", "share_of_atoms": 0.013}], "energy_above_that_mixture_meV_per_atom": 153}, "measured": ["Measured at 193 K: a = 6.746 Å, b = 10.083 Å, c = 10.652 Å, α = 87.23°, β = 83.19° and γ = 86.50° (Nicasio et al., Dalton transactions, 2017; COD 7041315). The relaxed volume is 4.9% smaller. In the measured cell, the relaxed fractional coordinates put the farthest atom 0.67 Å from its measured place."], "notes_on_the_results": {"notes": ["DFT reaches this structure both by itself and after a learned potential has taken the relaxation's first steps. No distortion of lower symmetry was looked for, except any that an order of spins or orbitals brings, so the crystal may be unstable against one.", "The lowest orders that were compared lie within 1 meV per magnetic atom of each other, so in this method the crystal would order only below about 10 K, if at all, unless other pairs of spins couple more strongly.", "The crystal's relaxation moved far from the starting structure.", "The strongest bonds, judged by their lengths, form layers, and the shortest contact between those is H–H at 2.11 Å. Between atoms other than H it is C–O at 3.05 Å.", "The magnetic order is undecided, since the lowest states are too close to rank with confidence.", "The band gap runs from the top of the valence bands at the zone-boundary point k = (0.5, 0.5, 0) in the majority spin to the bottom of the conduction bands at the zone-boundary point k = (0.5, 0, 0.5) in the other. The least direct gap within one spin lies at the zone-boundary point k = (0, 0, 0.5). Here k is in the reciprocal axes of the conventional cell."]}, "run_times": {"relaxation_and_ground_state": ["The learned potential PET-MAD, first guess at the structure, which DFT may not use (77 atoms): 1.8 min on 4 vCPUs (AMD EPYC).", "r²SCAN+rVV10 single point, 16 runs: from 11 s (77 atoms, 12 k-points, light settings) to 49 s (77 atoms, 18 k-points, spin-polarised) on 16 vCPUs (AMD EPYC), summing to 6.9 min.", "r²SCAN+rVV10 relaxation, 5 runs (spin-polarised): from 76 s (77 atoms, 12 k-points, 11 steps) to 3.1 min (154 atoms, 32 k-points, 2 steps) on 16 vCPUs (AMD EPYC), summing to 11 min.", "r²SCAN+rVV10 single point with band energies, 2 runs (77 atoms, 64 k-points, spin-polarised): 2.4 min (bands at 51 k-points) and 3.1 min (bands at 60 k-points) on 16 vCPUs (AMD EPYC).", "Together these used 6.3 vCPU-hours."]}}